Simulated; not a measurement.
{"series": "AlN with 8 Ca on cation sites and 8 Ti on cation sites, in a cell of 48 formula units, as a film", "what_changes": "the strain", "about": "These values are gathered from the members' own records, and the series may have further members that aren't given here. A pair of members is compared in the methods that have both. The methods disagree on it if two put it in opposite orders, each by more than any stated margin, and it's otherwise too close to tell if one is within that margin. Signs are counted likewise. A percentage is null where the mean size is within the margin. Agreement between methods doesn't show that they're right.", "quantities": [{"quantity": "the wurtzite phase's gap, in eV", "methods_and_checks": ["DFT, from structures that the learned potential PET-MAD proposed. Each semilocal functional has its own relaxations, and any other method is a single point on those of r²SCAN+rVV10. A film is a bulk cell, strained from its own composition's stress-free wurtzite phase. The gap counts a defect's level. The nearest checks against measurements follow. The HSE06 gap, against AlScN, AlBN, AlYN and ZnMgO films: 12% off on 13 values (mark 10%); the changes are 39% off; 7 of 8 go the right way. This missed our marks."], "members": [{"member": "-3%", "r²SCAN+rVV10": 1.58, "r²SCAN": 1.58, "PBEsol": 1.34, "LDA": 1.32, "HSE06": 2.44}, {"member": "-2%", "r²SCAN+rVV10": 1.6, "r²SCAN": 1.6, "PBEsol": 1.36, "LDA": 1.33, "HSE06": 2.46}, {"member": "-1%", "r²SCAN+rVV10": 1.61, "r²SCAN": 1.61, "PBEsol": 1.36, "LDA": 1.34, "HSE06": 2.48}, {"member": "0%", "r²SCAN+rVV10": 1.61, "r²SCAN": 1.62, "PBEsol": 1.36, "LDA": 1.33, "HSE06": 2.48}, {"member": "1%", "r²SCAN+rVV10": 1.61, "r²SCAN": 1.62, "PBEsol": 1.36, "LDA": 1.33, "HSE06": 2.49}, {"member": "2%", "r²SCAN+rVV10": 1.61, "r²SCAN": 1.62, "PBEsol": 1.37, "LDA": 1.34, "HSE06": 2.5}, {"member": "3%", "r²SCAN+rVV10": 1.6, "r²SCAN": 1.61, "PBEsol": 1.36, "LDA": 1.32, "HSE06": 2.49}], "agreement": {"margin": 0.03, "all methods": {"on_each_member's_sign": {"agree": 7, "disagree": 0}, "on_each_pair's_order": {"agree": 0, "disagree": 0, "too_close_to_tell": 21}}, "r²SCAN against r²SCAN+rVV10": {"on_each_member's_sign": {"agree": 7, "disagree": 0}, "on_each_pair's_order": {"agree": 0, "disagree": 0, "too_close_to_tell": 21}, "mean_difference": 0.00571, "mean_absolute_difference_as_percent_of_the_mean_size": 0.4, "mean_absolute_difference_in_changes_between_members_as_percent_of_their_mean_size": null}, "PBEsol against r²SCAN+rVV10": {"on_each_member's_sign": {"agree": 7, "disagree": 0}, "on_each_pair's_order": {"agree": 0, "disagree": 0, "too_close_to_tell": 21}, "mean_difference": -0.244, "mean_absolute_difference_as_percent_of_the_mean_size": 15.2, "mean_absolute_difference_in_changes_between_members_as_percent_of_their_mean_size": null}, "LDA against r²SCAN+rVV10": {"on_each_member's_sign": {"agree": 7, "disagree": 0}, "on_each_pair's_order": {"agree": 0, "disagree": 0, "too_close_to_tell": 21}, "mean_difference": -0.273, "mean_absolute_difference_as_percent_of_the_mean_size": 17.0, "mean_absolute_difference_in_changes_between_members_as_percent_of_their_mean_size": null}, "HSE06 against r²SCAN+rVV10": {"on_each_member's_sign": {"agree": 7, "disagree": 0}, "on_each_pair's_order": {"agree": 0, "disagree": 0, "too_close_to_tell": 21}, "mean_difference": 0.874, "mean_absolute_difference_as_percent_of_the_mean_size": 54.5, "mean_absolute_difference_in_changes_between_members_as_percent_of_their_mean_size": null}}}, {"quantity": "the barrier to uniform reversal by the layered hexagonal structure, in meV per formula unit", "methods_and_checks": ["DFT, from structures that the learned potential PET-MAD proposed. Each semilocal functional has its own relaxations, and any other method is a single point on those of r²SCAN+rVV10. A film is a bulk cell, strained from its own composition's stress-free wurtzite phase. A barrier is its top over the starting state, so it leaves out the larger climb from any lower structure on the way. Barriers have no measured values. The nearest checks against measurements follow, for r²SCAN+rVV10. The steepest slope of a uniform reversal's energy against its polarisation, in stress-free cells, against alloy films' coercive fields: 4.0 times as large on 9 values (mark 50%). This missed our marks. In clamped AlScN it's 6 times. Films switch by nuclei and moving walls. That slope's relative changes, against those of coercive fields: the changes are 39% off; 12 of 14 go the right way. This met our marks."], "members": [{"member": "-3%", "r²SCAN+rVV10": 555.3, "r²SCAN": 552.3, "PBEsol": 512.0, "LDA": 511.1, "HSE06": 551.8}, {"member": "-2%", "r²SCAN+rVV10": 479.7, "r²SCAN": 485.9, "PBEsol": 430.3, "LDA": 432.1, "HSE06": 479.6}, {"member": "-1%", "r²SCAN+rVV10": 404.0, "r²SCAN": 412.0, "PBEsol": 356.7, "LDA": 355.6, "HSE06": 405.3}, {"member": "0%", "r²SCAN+rVV10": 334.7, "r²SCAN": 343.7, "PBEsol": 289.6, "LDA": 285.9, "HSE06": 337.0}, {"member": "1%", "r²SCAN+rVV10": 271.3, "r²SCAN": 281.2, "PBEsol": 228.5, "LDA": 222.6, "HSE06": 274.5}, {"member": "2%", "r²SCAN+rVV10": 213.5, "r²SCAN": 224.0, "PBEsol": 173.1, "LDA": 165.3, "HSE06": 217.4}, {"member": "3%", "r²SCAN+rVV10": 160.9, "r²SCAN": 171.8, "PBEsol": 123.3, "LDA": 114.0, "HSE06": 165.4}], "agreement": {"margin": 2.0, "all methods": {"on_each_member's_sign": {"agree": 7, "disagree": 0}, "on_each_pair's_order": {"agree": 21, "disagree": 0}}, "r²SCAN against r²SCAN+rVV10": {"on_each_member's_sign": {"agree": 7, "disagree": 0}, "on_each_pair's_order": {"agree": 21, "disagree": 0}, "mean_difference": 7.36, "mean_absolute_difference_as_percent_of_the_mean_size": 2.4, "mean_absolute_difference_in_changes_between_members_as_percent_of_their_mean_size": 2.8}, "PBEsol against r²SCAN+rVV10": {"on_each_member's_sign": {"agree": 7, "disagree": 0}, "on_each_pair's_order": {"agree": 21, "disagree": 0}, "mean_difference": -43.7, "mean_absolute_difference_as_percent_of_the_mean_size": 12.6, "mean_absolute_difference_in_changes_between_members_as_percent_of_their_mean_size": 2.8}, "LDA against r²SCAN+rVV10": {"on_each_member's_sign": {"agree": 7, "disagree": 0}, "on_each_pair's_order": {"agree": 21, "disagree": 0}, "mean_difference": -47.5, "mean_absolute_difference_as_percent_of_the_mean_size": 13.8, "mean_absolute_difference_in_changes_between_members_as_percent_of_their_mean_size": 1.0}, "HSE06 against r²SCAN+rVV10": {"on_each_member's_sign": {"agree": 7, "disagree": 0}, "on_each_pair's_order": {"agree": 21, "disagree": 0}, "mean_difference": 1.66, "mean_absolute_difference_as_percent_of_the_mean_size": 0.8, "mean_absolute_difference_in_changes_between_members_as_percent_of_their_mean_size": 1.8}}}, {"quantity": "the barrier on the lowest free path found, in meV per formula unit", "methods_and_checks": ["DFT, from structures that the learned potential PET-MAD proposed. Each semilocal functional has its own relaxations, and any other method is a single point on those of r²SCAN+rVV10. A film is a bulk cell, strained from its own composition's stress-free wurtzite phase. A barrier is its top over the starting state, so it leaves out the larger climb from any lower structure on the way. On a free path the rows of atoms needn't reverse in step, so its barrier depends on the cell's size. The main method is r²SCAN+rVV10. The other methods have only the saddle that is highest in the main one. Barriers have no measured values. The nearest checks against measurements follow, for r²SCAN+rVV10. The steepest slope of a uniform reversal's energy against its polarisation, in stress-free cells, against alloy films' coercive fields: 4.0 times as large on 9 values (mark 50%). This missed our marks. In clamped AlScN it's 6 times. Films switch by nuclei and moving walls. That slope's relative changes, against those of coercive fields: the changes are 39% off; 12 of 14 go the right way. This met our marks."], "members": [{"member": "-3%", "r²SCAN+rVV10": 60.1, "r²SCAN": 55.4, "PBEsol": 59.0, "LDA": 62.4, "HSE06": 53.4}, {"member": "-2%", "r²SCAN+rVV10": 62.3, "r²SCAN": 58.9, "PBEsol": 61.5, "LDA": 63.4, "HSE06": 58.1}, {"member": "-1%", "r²SCAN+rVV10": 58.3, "r²SCAN": 54.4, "PBEsol": 58.3, "LDA": 60.9, "HSE06": 53.4}, {"member": "0%", "r²SCAN+rVV10": 52.0, "r²SCAN": 49.9, "PBEsol": 49.9, "LDA": 51.3, "HSE06": 48.7}, {"member": "1%", "r²SCAN+rVV10": 47.8, "r²SCAN": 46.0, "PBEsol": 45.4, "LDA": 46.6, "HSE06": 44.8}, {"member": "2%", "r²SCAN+rVV10": 43.5, "r²SCAN": 42.0, "PBEsol": 40.6, "LDA": 41.4, "HSE06": 40.7}, {"member": "3%", "r²SCAN+rVV10": 38.4, "r²SCAN": 38.0, "PBEsol": 36.2, "LDA": 35.9, "HSE06": 38.0}], "agreement": {"margin": 2.0, "all methods": {"on_each_member's_sign": {"agree": 7, "disagree": 0}, "on_each_pair's_order": {"agree": 19, "disagree": 0, "too_close_to_tell": 2}}, "r²SCAN against r²SCAN+rVV10": {"on_each_member's_sign": {"agree": 7, "disagree": 0}, "on_each_pair's_order": {"agree": 20, "disagree": 0, "too_close_to_tell": 1}, "mean_difference": -2.54, "mean_absolute_difference_as_percent_of_the_mean_size": 4.9, "mean_absolute_difference_in_changes_between_members_as_percent_of_their_mean_size": 16.7}, "PBEsol against r²SCAN+rVV10": {"on_each_member's_sign": {"agree": 7, "disagree": 0}, "on_each_pair's_order": {"agree": 20, "disagree": 0, "too_close_to_tell": 1}, "mean_difference": -1.64, "mean_absolute_difference_as_percent_of_the_mean_size": 3.2, "mean_absolute_difference_in_changes_between_members_as_percent_of_their_mean_size": 11.3}, "LDA against r²SCAN+rVV10": {"on_each_member's_sign": {"agree": 7, "disagree": 0}, "on_each_pair's_order": {"agree": 19, "disagree": 0, "too_close_to_tell": 2}, "mean_difference": -0.0714, "mean_absolute_difference_as_percent_of_the_mean_size": 3.4, "mean_absolute_difference_in_changes_between_members_as_percent_of_their_mean_size": 22.9}, "HSE06 against r²SCAN+rVV10": {"on_each_member's_sign": {"agree": 7, "disagree": 0}, "on_each_pair's_order": {"agree": 20, "disagree": 0, "too_close_to_tell": 1}, "mean_difference": -3.61, "mean_absolute_difference_as_percent_of_the_mean_size": 7.0, "mean_absolute_difference_in_changes_between_members_as_percent_of_their_mean_size": 21.1}}}, {"quantity": "the polarisation that reverses by the layered hexagonal structure, in μC/cm²", "methods_and_checks": ["DFT, from structures that the learned potential PET-MAD proposed. Each semilocal functional has its own relaxations, and any other method is a single point on those of r²SCAN+rVV10. A film is a bulk cell, strained from its own composition's stress-free wurtzite phase. The nearest checks against measurements follow, for r²SCAN+rVV10. The polarisation, against the remanent one of AlScN, AlBN, AlYN, AlGdN, GaScN and ZnMgO films: 7% off on 15 values (mark 10%); the changes are 37% off; 6 of 6 go the right way. This met our marks."], "members": [{"member": "-3%", "r²SCAN+rVV10": 134.2, "r²SCAN": 133.7, "PBEsol": 133.6, "LDA": 135.7}, {"member": "-2%", "r²SCAN+rVV10": 129.1, "r²SCAN": 128.7, "PBEsol": 128.4, "LDA": 130.2}, {"member": "-1%", "r²SCAN+rVV10": 124.0, "r²SCAN": 123.8, "PBEsol": 123.1, "LDA": 124.7}, {"member": "0%", "r²SCAN+rVV10": 118.8, "r²SCAN": 118.8, "PBEsol": 117.7, "LDA": 119.0}, {"member": "1%", "r²SCAN+rVV10": 113.7, "r²SCAN": 113.9, "PBEsol": 112.2, "LDA": 113.2}, {"member": "2%", "r²SCAN+rVV10": 108.5, "r²SCAN": 108.9, "PBEsol": 106.6, "LDA": 107.1}, {"member": "3%", "r²SCAN+rVV10": 103.0, "r²SCAN": 103.7, "PBEsol": 100.4, "LDA": 100.4}], "agreement": {"margin": 0.3, "all methods": {"on_each_member's_sign": {"agree": 7, "disagree": 0}, "on_each_pair's_order": {"agree": 21, "disagree": 0}}, "r²SCAN against r²SCAN+rVV10": {"on_each_member's_sign": {"agree": 7, "disagree": 0}, "on_each_pair's_order": {"agree": 21, "disagree": 0}, "mean_difference": 0.0286, "mean_absolute_difference_as_percent_of_the_mean_size": 0.3, "mean_absolute_difference_in_changes_between_members_as_percent_of_their_mean_size": 3.9}, "PBEsol against r²SCAN+rVV10": {"on_each_member's_sign": {"agree": 7, "disagree": 0}, "on_each_pair's_order": {"agree": 21, "disagree": 0}, "mean_difference": -1.33, "mean_absolute_difference_as_percent_of_the_mean_size": 1.1, "mean_absolute_difference_in_changes_between_members_as_percent_of_their_mean_size": 6.2}, "LDA against r²SCAN+rVV10": {"on_each_member's_sign": {"agree": 7, "disagree": 0}, "on_each_pair's_order": {"agree": 21, "disagree": 0}, "mean_difference": -0.143, "mean_absolute_difference_as_percent_of_the_mean_size": 1.0, "mean_absolute_difference_in_changes_between_members_as_percent_of_their_mean_size": 12.7}}}]}